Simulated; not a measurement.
{"formula": "C10H8CoN8O2", "space_group": "P-1", "property": "surface energy and band edges", "of": {"face": "(1 0 0)", "terminations": ["N, with N at 0.13 Å and 2 C at 0.40 Å beneath it as cut", "O2H2, with H at 0.24 Å beneath it as cut"]}, "method": {"name": "r²SCAN+rVV10 on a slab, with HSE06 for the band edges that are marked so", "program": "dft", "known_error": "Magnets with a gap are untested, and on ten faces of other crystals ionisation energies were on average 0.8 eV too low in r²SCAN and 0.4 eV off in HSE06, and up to 1.7 and 1.1 too low."}, "notes": ["The slab was started in the crystal's magnetic order, and no other was tried at the face.", "The band edges are the crystal's own, and leave out the face's states in the gap, which either side may hold.", "The moments are sizes, for each element's outermost atoms, however deep those lie. Each is within a sphere whose radius is about 0.4 of its atom's shortest bond, so a change in that bond at the face changes the value by that alone.", "The cut breaks 2.3 Co–O (2.09 Å) bonds per nm², for the two new faces together.", "The slab's two sides differ, so its energy and stress are their means, and any pair of numbers is in the order of the terminations.", "The slab's atoms weren't shaken in DFT, so any distortion that orders the orbitals at the face may have been missed. In our tests with a U on six faces whose ions have a choice of orbitals, shaking lowered two surface energies, by 12 and 23%.", "The slab is bare and stoichiometric. A learned potential (PET-OMat) chose its cut and starting positions, from which r²SCAN+rVV10 relaxed it, with its middle held. A reconstruction may have been missed.", "The remaining notes are on the crystal's structure and ground state.", "Without a U, the gap in r²SCAN+rVV10 of a compound with moments on an open d shell can be several times too narrow.", "r²SCAN+rVV10 can choose the wrong magnetic order, or give one to a crystal that really has none."], "caution": "The crystal's structure or ground state is in some doubt; see the notes after the results.", "structure": {"cell": {"a": 7.191, "b": 8.929, "c": 10.458, "alpha": 71.32, "beta": 72.94, "gamma": 69.03}, "sites": [["Co", "1a", 0, 0, 0], ["Co", "1g", 0, 0.5, 0.5], ["C", "2i", 0.0165, 0.3342, 0.8168], ["C", "2i", 0.0623, 0.9484, 0.7109], ["C", "2i", 0.1022, 0.7836, 0.5703], ["C", "2i", 0.1094, 0.3, 0.0162], ["C", "2i", 0.3898, 0.1629, 0.3595], ["C", "2i", 0.4058, 0.67, 0.8654], ["C", "2i", 0.482, 0.9295, 0.2476], ["C", "2i", 0.486, 0.0929, 0.2491], ["C", "2i", 0.4977, 0.4002, 0.2452], ["C", "2i", 0.4964, 0.4385, 0.7492], ["O", "2i", 0.3101, 0.371, 0.4676], ["O", "2i", 0.3132, 0.8861, 0.9691], ["N", "2i", 0.0003, 1.0079, 0.8054], ["N", "2i", 0.0122, 0.6006, 0.2942], ["N", "2i", 0.045, 0.2452, 0.9394], ["N", "2i", 0.076, 0.688, 0.5285], ["N", "2i", 0.1464, 0.8947, 0.6008], ["N", "2i", 0.166, 0.3392, 0.0908], ["N", "2i", 0.3961, 0.3123, 0.3587], ["N", "2i", 0.4089, 0.8213, 0.8635], ["H", "2i", 0.3056, 0.1009, 0.4525], ["H", "2i", 0.3204, 0.6084, 0.958], ["H", "2i", 0.3492, 0.6404, 0.2774], ["H", "2i", 0.368, 0.1596, 0.7476], ["H", "2i", 0.3735, 0.8862, 0.3366], ["H", "2i", 0.4202, 0.379, 0.8486], ["H", "2i", 0.417, 0.4555, 0.6684], ["H", "2i", 0.441, 0.9362, 0.1528]], "relaxed_in": "r²SCAN+rVV10", "starting_structure": "a measured one from the Crystallography Open Database", "slab": {"atoms": 232, "thickness_A": 26.3, "surface_cell": {"a": 8.93, "b": 10.46, "gamma": 71.3}}}, "values": {"mean_surface_energy_J_per_m2": 0.24, "ionisation_energy_eV": [6.23, 4.7], "electron_affinity_eV": [4.84, 3.31], "ionisation_energy_hse06_eV": [7.38, 5.89], "electron_affinity_hse06_eV": [4.44, 2.95], "filled_surface_states_above_valence_top_eV": 0.19, "mean_tensile_surface_stress_averaged_over_directions_N_per_m": 0.1, "outer_atoms_move_out_from_slab_middle_A": [{"N": -0.29}, {"H": -0.02, "O": -0.09}], "moment_within_spheres_of_topmost_atoms_μB": [{"Co": 2.48}, {"Co": 2.52}], "their_moment_within_spheres_in_the_crystal_μB": [{"Co": 2.52}, {"Co": 2.52}]}, "ground_state": {"method": "r²SCAN+rVV10", "program": "dft", "energy_above_hull_meV_per_atom": 370, "magnetic_order": "antiferromagnetic"}, "notes_on_the_results": {"notes": ["Another cut of this face gives 0.28 J/m².", "The remaining notes are on the crystal's structure and ground state.", "Its volume ends 6% smaller than in the measured structure from which it began."]}, "run_times": {"this_property": ["The learned potential PET-OMat, first guess at the structure, which DFT may not use (116 atoms): 40 s on 4 vCPUs (Intel Xeon).", "The learned potential PET-OMat, screening and relaxations of candidate slabs, 2 runs: 14 s (at most 96 atoms) and 13 min (at most 200 atoms, 1 face) on 16 vCPUs (AMD EPYC).", "r²SCAN+rVV10 single point, 9 runs (spin-polarised): from 32 s (116 atoms, 12 k-points) to 8.5 min (232 atoms, 12 k-points, cell with vacuum) on 16 vCPUs (AMD EPYC), summing to 23 min.", "r²SCAN+rVV10 relaxation in a fixed cell, 4 runs (spin-polarised, cell with vacuum): from 4.2 min (232 atoms, 4 k-points, 6 steps) to 12 min (232 atoms, 9 k-points, 9 steps) on 16 vCPUs, summing to 28 min.", "r²SCAN+rVV10 single point with band energies, 3 runs (spin-polarised): from 42 s (116 atoms, 8 k-points, bands at 1 k-point) to 9.5 min (232 atoms, 12 k-points, bands at 17 k-points, cell with vacuum) on 16 vCPUs, summing to 18 min.", "HSE06 single point with band energies (116 atoms, 4 k-points, bands at 5 k-points, spin-polarised): 2.3 min on 32 vCPUs (Intel Xeon).", "HSE06 single point, 2 runs (116 atoms, 4 k-points, spin-polarised, cell with vacuum): 4.5 to 4.8 min each on 16 vCPUs (AMD EPYC).", "Together these used 26 vCPU-hours.", "These runs were for 2 cuts of its faces together."]}}